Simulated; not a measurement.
{"formula": "ZnAl2GeN4", "space_group": "I-42m", "property": "self-trapping of a carrier as a small polaron", "of": {"carrier": "electron"}, "method": {"name": "r²SCAN supercell at one k-point, searched from several distortions in PBEsol, with the carrier's self-interaction avoided by taking its energy from an orbital of the distorted, neutral cell and its forces from a run with a twentieth of it, and corrected for the cell's size", "program": "VASP 6.6.1, with our DFT code for the permittivities, and pydefect 0.10.1 for the correction", "known_error": "In 34 cases in oxides and halides, of which only three were free holes, it agreed with measurement on whether a carrier traps itself."}, "notes": ["A starting distortion around a single atom was calculated for Ge, Zn and Al, and for no other element.", "The remaining notes are on the crystal's structure and ground state.", "The gap in r²SCAN is typically 20 to 30% too narrow, by our tests."], "structure": {"cell": {"a": 4.462, "c": 8.725}, "sites": [["Zn", "2a", 0, 0, 0], ["Al", "4d", 0, 0.5, 0.25], ["Ge", "2b", 0, 0, 0.5], ["N", "8i", 0.2334, 0.2334, 0.3693]], "relaxed_in": "r²SCAN", "starting_structure": "a calculated one from the Alexandria database"}, "values": {"trapping_energy_eV": 0.0}, "ground_state": {"method": "r²SCAN", "program": "our DFT code", "energy_above_hull_meV_per_atom": 9, "magnetic_order": "none"}, "notes_on_the_results": {"notes": ["The supercell has 80 atoms, and its images lie 9.8 Å apart. In that cell, at one mean-value k-point, away from Γ, VASP relaxed three starting distortions with PBEsol, in which none bound the electron, and then the likeliest of them with r²SCAN. In r²SCAN, at that k-point, the undistorted cell's lowest empty orbital is 61% on N, 15% on Zn, 15% on Ge and 8% on Al, counting only what lies within spheres about the atoms, which would miss much of it if it is s-like.", "No self-trapped electron was found. Held on and around one Ge (one with 4 N neighbours), it costs 0.95 eV more than a free electron at the conduction-band bottom, and is on the verge of spreading out. So the trapping energy is given as 0. A large polaron, wider than the cell, isn't ruled out."]}, "run_times": {"this_property": ["Our DFT code, r²SCAN single point (8 atoms, 5×5×5 k-mesh): 6 s on 4 vCPUs (Intel Xeon Platinum 8259CL).", "Our DFT code, r²SCAN DFPT Γ-point phonons, permittivity and Born charges with their ground state (8 atoms, 5×5×5 k-mesh, further k-points of its own for the field's response): 36 s on 4 vCPUs (Intel Xeon Platinum 8375C).", "pydefect, finite-size charge corrections: 3 s on 4 vCPUs (AMD EPYC)."]}}